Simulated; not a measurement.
{"formula": "Zr2CuB2", "space_group": "Cmmm", "property": "optical response and colour of a metal", "method": {"name": "r²SCAN", "program": "dft", "known_error": "In our tests on 21 metals, its reflectance near 633 nm missed the measured one by 4 percentage points in the median, but by 19 to 28 in copper, TiN and AuAl₂, and in an earlier test by 38 in VN."}, "notes": ["The spectrum is that of independent particles, without local fields or spin–orbit coupling. The free electrons' damping isn't calculated, but taken as 0.1 eV. The transitions between bands are smeared by 0.1 eV, and their lifetimes, which would smooth peaks and dips, are left out.", "A reflectance is a flat surface's at normal incidence, and the colour is that of its mirror reflection in daylight. They and ε are means over polarisations. The film is free-standing and has that mean ε, and the sunlight is AM1.5G. The sphere is far smaller than the wavelength, and a value for a range is a mean over photon energy. The dip is the lowest clear local minimum from 390 to 750 nm, and its place is only rough.", "r²SCAN puts the filled d bands of Cu too high, so any transitions from them begin too low, in a true metal by some tenths of an eV.", "The lowest plasmon is taken as the first energy at which ε₁ rises through zero with an ε₂ under 2, or under 5 if that zero is sharp. The strongest peak of energy loss can lie far higher. Over 8 eV ε₁ often grazes zero, so the plasmon can be many eV wide, and another zero could have counted. Its energy hasn't been tested against measurement."], "structure": {"cell": {"a": 3.161, "b": 11.89, "c": 3.513}, "sites": [["Zr", "4i", 0, 0.136, 0], ["Cu", "2c", 0.5, 0, 0.5], ["B", "4j", 0, 0.2844, 0.5]], "relaxed_in": "r²SCAN", "starting_structure": "a calculated one from the Open Quantum Materials Database"}, "values": {"unscreened_plasma_energy_of_free_electrons_eV": 4.31, "least_unscreened_plasma_energy_over_polarisations_eV": 4.03, "polarisation_of_plasmon_and_onset": "along a", "lowest_plasmon_eV": 18.53, "interband_onset_eV": null, "reflectance_percent": {"450 nm": 41, "550 nm": 39, "633 nm": 43, "650 nm": 43}, "permittivity_at_633_nm": {"ε1": 3.2, "ε2": 13}, "dip_in_reflectance": {"wavelength_nm": 520, "reflectance_percent": 38}, "interband_ε2": {"0.5 eV": 41, "0.75 eV": 25, "1 eV": 19, "1.25 eV": 18, "1.5 eV": 15, "2 eV": 12, "3 eV": 15, "5 eV": 10}, "colour_CIELAB": {"L*": 69, "a*": 4, "b*": -1, "C*": 4}, "sunlight_absorbed_by_an_opaque_piece_percent": 50, "daylight_through_a_10_nm_film_percent": 36, "width_of_hyperbolic_range_eV": 0.0, "absorption_of_a_small_sphere_in_water_um2_per_um3": {"400 to 700 nm": 14, "700 to 1350 nm": 8.1}, "mean_interband_ε2_from_800_to_2500_nm": 22}, "ground_state": {"method": "r²SCAN", "program": "dft", "energy_above_hull_meV_per_atom": 54, "magnetic_order": "none"}, "notes_on_the_results": {"notes": ["The free electrons' plasma energy is 4.31 eV (4.8 along a, 4.0 along b and 4.0 along c). The plasmon is given for light polarised along a, where the crystal conducts best. That polarisation's ε₁ first rises through zero at 1.36 eV, but with an ε₂ of 11 that is too damped to count as a plasmon. The lowest zero that is sharp, or has little loss, is the plasmon at 18.53 eV.", "Up to 8 eV, the mean ε₂ of the transitions between bands has a local peak of 15 at 3.0 eV. For light polarised along a, the ε₂ of the transitions between bands is already over 1 at 0.3 eV, the lowest energy that is looked at, so no onset is given. A clear window, in which it stays under 1 just above the plasmon, is looked for only where the plasmon lies under 5 eV.", "At 633 nm, depending on the polarisation, it reflects 42% along a, 46% along b and 41% along c, a contrast of 5 points.", "The absorption of a small sphere of it in water has no strong, clear peak between 0.5 and 5 eV, but rises to 44 μm² per μm³ by 5 eV. The sphere's plasmon needs ε₁ near −3.5 and a small ε₂.", "From 4.24 eV to 5.58 eV, ε₁ is negative for one polarisation and positive for another, and that is the widest of several such stretches. But to count as hyperbolic it has to be larger in size than ε₂ in both, and no such range is 0.05 eV wide. Within that stretch it comes nearest at 5.14 eV, where ε is −1.8 + 8.5i along a, 1.9 + 11i along b and 2.0 + 9.4i along c."]}, "run_times": {"this_property": ["r²SCAN single point with independent-particle optics (5 atoms, 900 k-points, 450-point k-mesh for the optics, 58 bands, k·p interpolation between the k-points): 2.1 min on 4 vCPUs (Intel Xeon)."]}}